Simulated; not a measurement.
{"material": "HfO2 with Dy on 12.5% of the cation sites and compensating vacancies on 3.12% of the O sites, stress-free", "series": ["HfO2 with 4 X on cation sites and 2 anion vacancies, in a cell of 32 formula units, stress-free: the element X changes", "Fluorite oxides with 4 Dy on cation sites and 2 anion vacancies, in a cell of 32 formula units, stress-free: the host changes", "HfO2 with 2n Dy on cation sites and n anion vacancies, in a cell of 32 formula units, stress-free: the number n changes"], "method": "Plane-wave PAW DFT in our DFT code, with static nuclei, in a neutral periodic cell of 32 formula units, Hf28Dy4O62. Structures were searched with the learned potential PET-MAD, which also proposed the steps, and relaxed on r²SCAN+rVV10's forces at the k-point (¼, ¼, ¼). Values in r²SCAN, PBEsol and LDA are each relaxed again in that functional, on its own lattice, and HSE06's are single points on the r²SCAN+rVV10 structures. Energies, gaps and charges are taken on four k-points that include Γ, after a search for lower electronic states, which also tries spin in the main method, and in the others if the gap is narrow. A gap is between the last filled and the first empty level there, a defect's included. The smooth cutoff is centred at 570 eV, or 510 eV in HSE06. The cell's edges are free and its angles held. The polar phase's long axis is a, its polar and spacer layers alternate along b, and its polar axis is c. Space groups are those of the pure oxides. The starting state was tested for a plateau by relaxing its atoms further, towards 0.001 eV/Å, and then its cell if they moved, and any fall of over 0.5 meV per formula unit was kept. The reversed states and any minimum on a route weren't tested so. The cations are in one fixed quasi-random arrangement. The 4f shell of Dy is held in the core. Coordinations are Hoppe's effective ones, with their weighted bond lengths. The dopants' and vacancies' sites aren't searched again in the reversed state, so it can differ in energy. Uniform reversal is a climbing elastic band on which the rows of anions along c are held in step, as is the ions' net shift along a and b. The atoms are otherwise free. A barrier is its top over the starting state. That top wasn't tested for a second unstable direction, so a lower way may lie beside it. The polarisation is half the charge that a reversal moves along c, by Berry phases. Those phases, and the images' and the reversed state's energies, are at (¼, ¼, ¼). The steepest slope is the field along c at which the band's own path would run downhill throughout. Nothing is relaxed in a field, so it only estimates the intrinsic coercive field. Real films switch by nuclei and moving walls, at lower fields. The free path holds no atoms, and its barrier depends on the cell's size. It was searched with PET-MAD, on which its way between the saddles rests. The other methods have only the saddle that is highest in the main one.", "known_errors": ["The checks against measurements give mean differences, for r²SCAN+rVV10 unless another method is named. Our marks were set beforehand. A value's is in brackets, and changes between compositions or stresses have to be within 50% of their size, with 80% going the right way.", "The polarisation by the tetragonal route, against spontaneous ones inferred from Y-doped HfO2 films: 12% off on 3 values (mark 20%). This met our marks.", "That polarisation, against √3 times the remanent one of (111) HfO2 films with Ce, Y or Zr: 2.1 times as large on 5 values (mark 20%); the changes are 46% off; 2 of 2 go the right way. This missed our marks. A remanent value counts only the part of a film that is polar and switches.", "The steepest slope of a uniform reversal's energy against its polarisation, on the route where it's least, against the coercive fields along c of (111) HfO2 films with Ce, Y or Zr: 7.7 times as large on 5 values (mark 50%). This missed our marks. Films switch by nuclei and moving walls.", "Barriers have no measured values. Other dopants weren't checked, nor the effects of vacancies or strain.", "VASP's r²SCAN+rVV10 differs by 4% on 22 barriers (of 74 meV per formula unit on average).", "In undoped crystals, on 24 barriers (of 106 meV per formula unit on average), the differences from the RPA are 5% for r²SCAN+rVV10, 7% for r²SCAN, 5% for PBEsol, 9% for LDA and 12% for HSE06.", "The free path is searched twice, the second time harder, and the lower sound one is kept. ", "Our DFT code warns that the Berry phases' mesh is coarse, but 2×2×4 k-points changed 15 polarisations by 0.3% at most.", "Another quasi-random arrangement of the dopants changed 48 uniform barriers by 11% on average, and 37 meV per formula unit at most."], "doubts": ["Some of these results are doubtful; see the notes after them."], "starting_state": {"r²SCAN+rVV10": {"a_b_c_A": [5.248, 5.059, 5.111], "volume_per_cation_site_A3": 33.92, "by_element": {"Dy": {"coordination": 6.8, "bond_A": 2.296, "bader_charge_e": 2.2}, "Hf": {"coordination": 6.5, "bond_A": 2.124, "bader_charge_e": 2.72}, "O": {"coordination": 3.4, "bond_A": 2.137, "bader_charge_e": -1.37}}, "mean_anion_shifts_from_fluorite_A": {"tetragonal_along_a": 0.31, "polar_along_c": 0.243, "antipolar_along_c": 0.241}}, "gap_eV": {"r²SCAN+rVV10": 4.26, "HSE06": 5.4}}, "uniform_reversal": {"by the tetragonal structure": {"motion": "The threefold oxygens go back through their fluorite sites, and the same layers end polar.", "barrier_meV_per_formula_unit": {"r²SCAN+rVV10": 41.3, "r²SCAN": 43.5, "PBEsol": 38.0, "HSE06": 39.0}, "polarisation_uC_per_cm2": {"r²SCAN+rVV10": 37.5, "r²SCAN": 36.6, "PBEsol": 37.9}, "steepest_slope_as_a_field_there_and_back_MV_per_cm": {"r²SCAN+rVV10": [9.8, 2.6], "r²SCAN": [10.3, 2.9], "PBEsol": [9.0, 2.6]}, "reversed_state's_energy_meV_per_formula_unit": {"r²SCAN+rVV10": 37.2, "r²SCAN": 37.4, "PBEsol": 34.1}, "r²SCAN+rVV10": {"band": "It began as a straight one by the undistorted tetragonal structure, since a band by way of the relaxed tetragonal minimum was higher.", "anions'_mean_travel_against_the_cations_A": 0.412, "effective_charge_of_an_anion_over_that_travel_e": -1.99, "images": {"charge_switched_uC_per_cm2": [0.0, 4.4, 9.7, 16.3, 25.0, 29.2, 34.9, 41.9, 49.3, 57.1, 63.5, 69.9, 75.0], "energy_meV_per_formula_unit": [0.0, 4.0, 14.2, 26.4, 32.7, 31.7, 28.7, 27.6, 32.6, 39.2, 41.1, 39.2, 37.2], "largest_force_left_eV_per_A": 0.07}}, "top": {"r²SCAN+rVV10": {"a_b_c_A": [5.207, 5.092, 5.097], "volume_per_cation_site_A3": 33.78, "by_element": {"Dy": {"coordination": 7.0, "bond_A": 2.296, "bader_charge_e": 2.21}, "Hf": {"coordination": 6.5, "bond_A": 2.129, "bader_charge_e": 2.73}, "O": {"coordination": 3.3, "bond_A": 2.144, "bader_charge_e": -1.38}}, "mean_anion_shifts_from_fluorite_A": {"tetragonal_along_a": 0.246, "polar_along_c": -0.101, "antipolar_along_c": -0.094}}, "gap_eV": {"r²SCAN+rVV10": 4.48, "HSE06": 5.61}}}, "with the layers changing roles": {"motion": "The spacer layers turn polar as the polar ones turn into spacers. Halfway is the Pbcn structure, or the tetragonal one where the antipolar shift vanishes.", "barrier_meV_per_formula_unit": {"r²SCAN+rVV10": 50.3, "r²SCAN": 49.7, "PBEsol": 47.1, "LDA": 47.4, "HSE06": 46.7}, "polarisation_uC_per_cm2": {"r²SCAN+rVV10": 43.3, "r²SCAN": 41.5, "PBEsol": 42.6, "LDA": 43.5}, "steepest_slope_as_a_field_there_and_back_MV_per_cm": {"r²SCAN+rVV10": [9.5, 3.5], "r²SCAN": [9.9, 3.5], "PBEsol": [9.0, 2.8], "LDA": [8.2, 3.0]}, "reversed_state's_energy_meV_per_formula_unit": {"r²SCAN+rVV10": 42.3, "r²SCAN": 40.9, "PBEsol": 41.7, "LDA": 44.8}, "antipolar_shift_near_halfway_A": {"r²SCAN+rVV10": 0.04, "r²SCAN": 0.06, "PBEsol": 0.05, "LDA": 0.04}, "r²SCAN+rVV10": {"anions'_mean_travel_against_the_cations_A": 0.483, "effective_charge_of_an_anion_over_that_travel_e": -1.96, "images": {"charge_switched_uC_per_cm2": [0.0, 2.0, 5.1, 9.5, 15.2, 22.6, 41.1, 51.5, 58.8, 64.5, 69.7, 72.0, 76.9, 81.9, 86.7], "energy_meV_per_formula_unit": [0.0, 0.9, 4.3, 12.2, 32.9, 36.1, 42.1, 47.9, 50.0, 50.2, 49.9, 47.7, 44.1, 42.3], "largest_force_left_eV_per_A": 0.06}}, "top": {"r²SCAN+rVV10": {"a_b_c_A": [5.228, 5.097, 5.097], "volume_per_cation_site_A3": 33.96, "by_element": {"Dy": {"coordination": 6.8, "bond_A": 2.295, "bader_charge_e": 2.2}, "Hf": {"coordination": 6.4, "bond_A": 2.123, "bader_charge_e": 2.73}, "O": {"coordination": 3.3, "bond_A": 2.139, "bader_charge_e": -1.37}}, "mean_anion_shifts_from_fluorite_A": {"tetragonal_along_a": 0.274, "polar_along_c": -0.138, "antipolar_along_c": 0.144}}, "gap_eV": {"r²SCAN+rVV10": 4.36, "HSE06": 5.48}}}, "across the cation planes": {"motion": "The threefold oxygens go on through a plane of cations, by the Pbcm structure. That moves charge the opposite way to the other two routes.", "barrier_meV_per_formula_unit": {"r²SCAN+rVV10": 180.6, "r²SCAN": 189.2, "PBEsol": 175.9, "LDA": 176.4, "HSE06": 203.4}, "polarisation_uC_per_cm2": {"r²SCAN+rVV10": 69.7, "r²SCAN": 70.1, "PBEsol": 69.5, "LDA": 70.5}, "steepest_slope_as_a_field_there_and_back_MV_per_cm": {"r²SCAN+rVV10": [21.9, 30.1], "r²SCAN": [23.7, 30.8], "PBEsol": [22.7, 29.3], "LDA": [23.5, 29.7]}, "reversed_state's_energy_meV_per_formula_unit": {"r²SCAN+rVV10": 24.0, "r²SCAN": 24.6, "PBEsol": 21.9, "LDA": 21.8}, "r²SCAN+rVV10": {"anions'_mean_travel_against_the_cations_A": 0.754, "effective_charge_of_an_anion_over_that_travel_e": -2.02, "images": {"charge_switched_uC_per_cm2": [0.0, 6.6, 15.9, 28.9, 46.3, 67.3, 91.1, 110.8, 122.2, 131.2, 139.3], "energy_meV_per_formula_unit": [0.0, 8.7, 46.9, 103.0, 158.9, 180.4, 160.4, 124.1, 98.9, 45.2, 24.0], "largest_force_left_eV_per_A": 0.05}}, "top": {"r²SCAN+rVV10": {"a_b_c_A": [5.272, 5.002, 5.066], "volume_per_cation_site_A3": 33.39, "by_element": {"Dy": {"coordination": 6.5, "bond_A": 2.292, "bader_charge_e": 2.2}, "Hf": {"coordination": 6.2, "bond_A": 2.115, "bader_charge_e": 2.71}, "O": {"coordination": 3.1, "bond_A": 2.119, "bader_charge_e": -1.36}}, "mean_anion_shifts_from_fluorite_A": {"tetragonal_along_a": 0.341, "polar_along_c": 0.604, "antipolar_along_c": 0.602}}, "gap_eV": {"r²SCAN+rVV10": 3.79, "HSE06": 4.88}}}}, "easiest_uniform_route": {"r²SCAN+rVV10": "by the tetragonal structure", "r²SCAN": "by the tetragonal structure", "PBEsol": "by the tetragonal structure", "HSE06": "by the tetragonal structure"}, "lowest_free_path_found": {"search": "PET-MAD relaxed 14 paths, towards 3 reversed states. The one that was kept, by its r²SCAN+rVV10 top, began as the route by the tetragonal structure, taken as a moving front. It has 2 high summits in PET-MAD, of which r²SCAN+rVV10 refined 1.", "barrier_meV_per_formula_unit": {"r²SCAN+rVV10": 37.7, "r²SCAN": 38.0, "PBEsol": 34.7, "HSE06": 35.1}, "r²SCAN+rVV10": {"barrier_eV_per_cell": 1.21, "barrier_over_the_lowest_uniform_one": 0.91, "rows_of_oxygen_at_the_top": {"under a fifth of the way": 0, "on their way": 1, "over four fifths of the way": 7}}, "top": {"r²SCAN+rVV10": {"a_b_c_A": [5.222, 5.086, 5.102], "volume_per_cation_site_A3": 33.88, "by_element": {"Dy": {"coordination": 6.9, "bond_A": 2.29, "bader_charge_e": 2.21}, "Hf": {"coordination": 6.5, "bond_A": 2.127, "bader_charge_e": 2.73}, "O": {"coordination": 3.3, "bond_A": 2.141, "bader_charge_e": -1.37}}, "mean_anion_shifts_from_fluorite_A": {"tetragonal_along_a": 0.267, "polar_along_c": -0.141, "antipolar_along_c": -0.134}}, "gap_eV": {"r²SCAN+rVV10": 4.48, "HSE06": 5.62}}}, "changes": {"from": "HfO2, stress-free", "the barrier to uniform reversal by the tetragonal structure, in meV per formula unit": {"r²SCAN+rVV10": -44.3, "r²SCAN": -41.1, "PBEsol": -41.8, "HSE06": -41.2, "methods_agree_on_the_sign": "yes among these, but there is no value in LDA"}, "the barrier to uniform reversal with the layers changing roles, in meV per formula unit": "Not compared, as the two cases' bands pass by different structures halfway.", "the barrier to uniform reversal across the cation planes, in meV per formula unit": {"r²SCAN+rVV10": 12.9, "r²SCAN": 7.2, "PBEsol": 5.4, "LDA": 10.2, "HSE06": 3.3, "methods_agree_on_the_sign": "yes"}, "the barrier on the lowest free path found, in meV per formula unit": {"methods_agree_on_the_sign": "yes among these, but there is no value in LDA", "note": "The two paths lead to different reversed states, by different routes, which the methods can rank differently."}, "the polarisation that reverses by the tetragonal structure, in μC/cm²": {"r²SCAN+rVV10": -16.4, "r²SCAN": -15.6, "PBEsol": -16.5, "methods_agree_on_the_sign": "yes among these, but there is no value in LDA"}, "the polarisation that reverses across the cation planes, in μC/cm²": {"r²SCAN+rVV10": 1.5, "r²SCAN": 0.8, "PBEsol": 1.8, "LDA": 3.1, "methods_agree_on_the_sign": "yes"}}, "r²SCAN+rVV10_structure_at_the_top_by_the_tetragonal_structure": {"cell_A": [[10.413, 0.0, 0.0], [0.0, 10.183, 0.0], [0.0, 0.0, 10.194]], "fractional_positions": {"Dy": "0.9865 0.0068 0.0220; 0.2518 0.5105 0.2764; 0.4974 0.4996 0.5155; 0.4960 0.7546 0.7666", "Hf": "0.9949 0.0043 0.5253; 0.0119 0.2520 0.2769; 0.0022 0.2575 0.7706; 0.9928 0.5108 0.0263; 0.9892 0.5077 0.5270; 0.0179 0.7503 0.2745; 0.0072 0.7403 0.7785; 0.2379 0.0056 0.2630; 0.2500 0.9991 0.7730; 0.2326 0.2413 0.0030; 0.2419 0.2427 0.5233; 0.2576 0.5075 0.7748; 0.2509 0.7564 0.0220; 0.2390 0.7402 0.5318; 0.4915 0.0089 0.0239; 0.4991 0.0157 0.5368; 0.5136 0.2360 0.2773; 0.4980 0.2546 0.7789; 0.5176 0.5065 0.0071; 0.5165 0.7334 0.2516; 0.7665 0.0106 0.2805; 0.7642 0.0066 0.7680; 0.7349 0.2465 0.0309; 0.7404 0.2484 0.5299; 0.7675 0.5135 0.2754; 0.7583 0.5111 0.7737; 0.7420 0.7635 0.0090; 0.7345 0.7478 0.5176", "O": "0.1376 0.1337 0.1454; 0.1060 0.1145 0.3923; 0.1457 0.1095 0.6405; 0.1091 0.1284 0.8881; 0.1128 0.3783 0.1269; 0.1582 0.3506 0.3832; 0.0856 0.3541 0.6178; 0.1552 0.3645 0.8692; 0.1441 0.6379 0.1428; 0.1109 0.6229 0.4045; 0.1322 0.6087 0.6517; 0.1130 0.6191 0.8989; 0.1108 0.8790 0.1431; 0.1741 0.8670 0.3888; 0.0862 0.8578 0.6315; 0.1486 0.8637 0.8825; 0.3841 0.1457 0.1437; 0.3631 0.0939 0.4012; 0.3951 0.1308 0.6557; 0.3509 0.1238 0.8949; 0.4024 0.3670 0.3636; 0.3390 0.3720 0.6431; 0.3965 0.3746 0.9089; 0.4055 0.5998 0.1419; 0.3710 0.6752 0.3903; 0.3717 0.6247 0.6431; 0.3596 0.6244 0.9013; 0.3583 0.8717 0.1735; 0.3425 0.8879 0.6299; 0.3850 0.8840 0.9089; 0.6378 0.1067 0.1524; 0.6149 0.1191 0.4069; 0.6395 0.1136 0.6520; 0.5953 0.1364 0.9084; 0.5742 0.3538 0.1276; 0.6684 0.3611 0.3757; 0.5964 0.3534 0.6394; 0.6549 0.3790 0.8878; 0.6542 0.6180 0.1372; 0.6224 0.6188 0.3824; 0.6473 0.6174 0.6407; 0.6199 0.6265 0.8913; 0.5815 0.8482 0.1006; 0.6454 0.8665 0.3576; 0.5885 0.8596 0.6035; 0.6499 0.8868 0.8725; 0.8806 0.1510 0.1530; 0.8629 0.1457 0.4011; 0.8951 0.1374 0.6463; 0.8467 0.1453 0.8915; 0.8358 0.4009 0.1159; 0.9203 0.4066 0.3649; 0.8405 0.3953 0.6227; 0.9139 0.4008 0.8698; 0.9026 0.6401 0.1500; 0.8652 0.6467 0.3961; 0.8895 0.6417 0.6456; 0.8624 0.6354 0.8982; 0.8302 0.8929 0.1282; 0.9215 0.9027 0.3645; 0.8319 0.9027 0.6061; 0.8953 0.8814 0.8651"}}, "notes_on_the_results": {"doubts": ["In LDA, the reversed state of the route by the tetragonal structure relaxed to a structure nearer to the tetragonal phase. It ended 0.27 Å rms from the pure tetragonal phase, with 1 atom over 0.7 Å from its sites, and 17% of the way to the monoclinic phase.", "In LDA no saddle was found near the free path's top, so it has no value there."]}, "run_times": ["tighter r²SCAN+rVV10 relaxations of the phases in our DFT code, 12 runs (94 atoms): 53 to 296 s each on 8 vCPUs (AMD EPYC, Intel Xeon).", "one route's r²SCAN+rVV10 relaxations and elastic bands in our DFT code, with starts and steps from PET-MAD, 4 runs (94 atoms): 1,621 to 2,853 s each on 8 vCPUs (AMD EPYC, Intel Xeon).", "a search for paths with PET-MAD, and its r²SCAN+rVV10 saddles in our DFT code, 2 runs (94 atoms): 1,344 to 3,193 s each on 8 vCPUs (Intel Xeon).", "r²SCAN+rVV10 single points in our DFT code, with a search for lower electronic states and Bader charges (94 atoms): 4,163 s on 8 vCPUs (Intel Xeon).", "the phases, bands and saddle relaxed again in r²SCAN, in our DFT code, with steps from PET-MAD (94 atoms): 5,533 s on 8 vCPUs (Intel Xeon).", "tighter r²SCAN relaxations of the phases in our DFT code (94 atoms): 402 s on 8 vCPUs (Intel Xeon).", "r²SCAN single points in our DFT code, with a search for lower electronic states (94 atoms): 2,044 s on 8 vCPUs (Intel Xeon).", "the phases, bands and saddle relaxed again in PBEsol, in our DFT code, with steps from PET-MAD (94 atoms): 2,980 s on 8 vCPUs (Intel Xeon).", "tighter PBEsol relaxations of the phases in our DFT code (94 atoms): 757 s on 8 vCPUs (Intel Xeon).", "PBEsol single points in our DFT code, with a search for lower electronic states (94 atoms): 1,252 s on 8 vCPUs (Intel Xeon).", "the phases, bands and saddle relaxed again in LDA, in our DFT code, with steps from PET-MAD (94 atoms): 4,079 s on 8 vCPUs (Intel Xeon).", "tighter LDA relaxations of the phases in our DFT code (94 atoms): 208 s on 8 vCPUs (Intel Xeon).", "LDA single points in our DFT code, with a search for lower electronic states (94 atoms): 425 s on 8 vCPUs (Intel Xeon).", "HSE06 single points in our DFT code, with a search for lower electronic states (94 atoms): 2,827 s on 16 vCPUs (AMD EPYC).", "r²SCAN+rVV10 single points in our DFT code, with a search for lower electronic states and Berry phases (94 atoms): 3,047 s on 8 vCPUs (Intel Xeon).", "r²SCAN single points in our DFT code, with a search for lower electronic states and Berry phases (94 atoms): 3,250 s on 8 vCPUs (Intel Xeon).", "PBEsol single points in our DFT code, with a search for lower electronic states and Berry phases (94 atoms): 1,311 s on 8 vCPUs (AMD EPYC).", "LDA single points in our DFT code, with a search for lower electronic states and Berry phases (94 atoms): 825 s on 8 vCPUs (AMD EPYC).", "r²SCAN+rVV10 single points in our DFT code, with a search for lower electronic states, 2 runs (94 atoms): 479 to 509 s each on 8 vCPUs (Intel Xeon).", "HSE06 single points in our DFT code, with a search for lower electronic states (94 atoms): 14 s on one H100."]}